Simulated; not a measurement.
{"formula": "Ti2Mn4Al3C3", "space_group": "C2/c", "property": "magnetic moments under pressure", "method": {"name": "r²SCAN, from cells of slightly less and more volume with the shape and atoms relaxed, at 0 K", "program": "dft", "known_error": "In our tests of r²SCAN on three strongly magnetic metals, the net moment's fall with pressure was within 12% of the measured one in two of them, but three times too small in YFe₂, and in 29 crystals whose d ln m/d ln V was 1 or more, another meta-GGA found no magnetic order in half, and typically differed by a factor of two in the rest."}, "notes": ["r²SCAN can give V, Cr or Mn moments that are too large, or that the real metal lacks, and may then make it far too soft. In one test, on ten metals in which a third or more of the atoms were of those elements and had at least 1 μB, three bulk moduli were 24 to 43% below the measured ones, and the rest within 18%.", "The remaining notes are on the crystal's structure and ground state.", "r²SCAN can give a metal moments that are too large, or that the real one lacks, and can choose the wrong order."], "values": {"log_moment_slope_with_log_volume": 1.71, "hydrostatic_bulk_modulus_GPa": 127}, "structure": {"cell": {"a": 8.817, "b": 5.07, "c": 13.126, "beta": 102.96}, "sites": [["Ti", "8f", 0.0492, 0.0822, 0.9008], ["Mn", "8f", 0.1112, 0.4133, 0.0814], ["Mn", "8f", 0.2241, 0.4188, 0.4184], ["Al", "4e", 0, 0.5033, 0.25], ["Al", "8f", 0.2064, 0.122, 0.2505], ["C", "4c", 0.25, 0.25, 0], ["C", "8f", 0.0839, 0.2518, 0.5001]], "relaxed_in": "r²SCAN", "starting_structure": "a calculated one from the Open Quantum Materials Database"}, "ground_state": {"method": "r²SCAN", "program": "dft", "energy_above_hull_meV_per_atom": 120, "magnetic_order": "antiferromagnetic"}, "notes_on_the_results": {"notes": ["With 2% less and more volume (steps of 0.02 in ln V), and the shape and atoms relaxed, in the same magnetic order, the pressure changes by +2.71 and −2.38 GPa, which is a bulk modulus of 127 GPa. Each 1% of volume changes a by 0.33%, b by 0.33% and c by 0.34%, and the angles too.", "The integral of the spin density's size, which is 1.00 μB per atom, changes by −3.38% when squeezed and by +3.45% when stretched, so d ln m/d ln V is 1.71."]}, "run_times": {"this_property": ["r²SCAN relaxation in a fixed cell, 9 runs (24 atoms, 300 k-points, spin-polarised): from 87 s (4 steps) to 8.2 min (5 steps) on 16 vCPUs, summing to 38 min."]}}